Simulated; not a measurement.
{"formula": "MgBe2Te3", "space_group": "Cc", "property": "point defect", "of": {"defect": "Al on Mg's site"}, "method": {"name": "r²SCAN+rVV10 supercell at one k-point, searched from several starting structures in PBEsol, corrected for its size, and set against HSE06's band edges", "program": "VASP 6.6.1, with our DFT code for the band edges and the permittivity, and pydefect 0.10.1 for the correction"}, "notes": ["Charges from +1 to −1 were calculated, in a supercell of 48 atoms whose images lie 11.0 Å apart. There, at one mean-value k-point, away from Γ, VASP relaxed twelve defect structures with PBEsol, and then, with r²SCAN+rVV10, the best at each charge that the defect held. A relaxation stops, often at its first step in the second functional, once it is predicted to gain under 4 meV more in the first or 8 meV in the second, and that gain is counted. One that runs out of steps may have up to 50 meV left. The size correction (after Kumagai and Oba) uses a static permittivity of 8.2 to 8.3 by axis.", "The remaining notes are on the crystal's structure and ground state.", "The gap in r²SCAN+rVV10 is typically 20 to 30% too narrow, by our tests.", "With spin–orbit coupling a gap in r²SCAN+rVV10 is usually too narrow, so it needn't be nearer the real one than the gap without."], "caution": "Some of these results are doubtful; see the notes after them.", "values": {"host_band_gap_eV": 2.76, "stable_charges": null, "transition_levels": [{"charges": "+1/0", "above_valence_band_eV": null, "below_conduction_band_eV": null}, {"charges": "0/-1", "above_valence_band_eV": null, "below_conduction_band_eV": null}], "formation_energy_with_fermi_level_at_valence_band_top_eV": {"+1": -1.18, "0": null, "-1": 3.68}, "formation_energy_with_fermi_level_in_mid_gap_eV": null, "growth_for_these_energies": {"favours_the_defect": "most", "chemical_potentials_from_elements_at_0_K_eV": {"Al": 0.0, "Mg": -1.14}, "in_equilibrium_with": ["the phases into which the crystal would decompose, in its place", "elemental Al", "solid MgTe from the Materials Project", "solid MgAl₂Te₄ (structure by analogy)"]}, "unpaired_electrons": {"+1": 0, "0": 1, "-1": 0}}, "structure": {"cell": {"a": 7.219, "b": 12.614, "c": 7.152, "beta": 108.58}, "sites": [["Mg", "4a", 0, 0.0862, 0], ["Be", "4a", 0.0011, 0.4165, 0.9937], ["Be", "4a", 0.497, 0.2427, 0.9929], ["Te", "4a", 0.3554, 0.3986, 0.0976], ["Te", "4a", 0.3602, 0.233, 0.6262], ["Te", "4a", 0.4034, 0.08, 0.1295]], "relaxed_in": "r²SCAN+rVV10", "starting_structure": "a calculated one from the Alexandria database"}, "ground_state": {"method": "r²SCAN+rVV10", "program": "our DFT code", "energy_above_hull_meV_per_atom": 45, "magnetic_order": "none"}, "notes_on_the_results": {"notes": ["Aligned by the mean electrostatic potential, HSE06's valence-band top lies 0.28 eV below r²SCAN+rVV10's, and its conduction-band bottom 0.11 eV above r²SCAN+rVV10's, whose gap is 2.37 eV with the supercell's settings. These values leave out spin–orbit coupling, which narrows the ground state's gap by 0.26 eV. Unless it is said below, a deep level stays put while those edges move, so its depth changes by that edge's shift.", "The charges' crossing (+1/−1) lies 2.43 eV above the valence-band top.", "At a charge of +1, it has 4 Te at 2.62 to 2.66 Å, where Mg had 4 Te at 2.74 to 2.76 Å. At a charge of −1, it has 3 Te at 2.77 to 2.86 Å, 1 Mg at 2.92 Å and 2 Be at 2.92 to 3.04 Å, where Mg had 4 Te at 2.74 to 2.76 Å (of which 1 Te is now 4.07 Å away), and lies 1.6 Å off the site. At a charge of 0 the defect has the localised electron. 28% of its orbital is on one Al, with 46% in all on three Te nearby. The Al's 4 bonds to Te, of 2.62 to 2.66 Å, lengthen by between 0.09 and 0.14 Å. The Al moves 0.30 Å relative to those neighbours.", "These energies put the crystal 45 meV per atom above its competing phases of other formulas, so it is taken as level with them, which narrows the chemical potentials' range or fixes them.", "The following capture's numbers are only for information, and aren't settled, since the energy of one of its two charges isn't. At a charge of 0 the defect can capture a hole from the valence-band top, which frees 2.31 eV. The atoms then move, by 5.1 amu^½ Å in mass-weighted distance, and give 0.54 eV to phonons, so the emission peaks at 1.78 eV. Of that relaxation, 0.06 eV is the correction for the cell's size, mostly for the ions' polarisation beyond it. The motion and its forces are only those within the cell. By the forces that set off that motion, the phonons' mean energy is 26 meV, and so the Huang–Rhys factor is 21. That makes the band 0.28 eV wide at half its height in the cold, and 0.41 eV at 300 K. The two states' parabolas cross 1.5 eV up, which is the classical barrier to capture without light. Any error in HSE06's gap passes into these energies.", "At a charge of 0 the electron is loosely trapped. In our tests such ones came out up to 1.1 eV deeper than in HSE06, so that charge's energy and levels aren't settled. That charge may be the lowest in mid-gap, so the energy there isn't settled.", "These numbers aren't settled, and are only for information. The charges that came out stable are +1, 0 and −1. With the Fermi level at the valence-band top, the formation energy came out at 1.13 eV at a charge of 0. A localised carrier's energy is from an orbital of the distorted cell without it, and moves with its band edge from r²SCAN to HSE06. Counted from the valence-band top, the runs put the level (+1/0) at 2.31 eV and the level (0/−1) at 2.55 eV. In mid-gap the formation energy came out at 0.20 eV.", "With the Fermi level less than 1.18 eV above the valence-band top its energy is below zero, so it would form until it had pushed the Fermi level back.", "Only the nearest neighbours are listed, so longer bonds may be left out. HSE06 often makes so wide a gap too narrow, by a few tenths of an eV or, in the widest, by over 2 eV, so levels may lie further from one edge or both than is given, and one just inside the true gap may be missed. The edges' error also passes into the formation energies of charged states, and of those with a shallow or localised carrier."], "on_the_method": {"known_error": "Twenty donors' levels were 0.15 eV from measured ones on average, but the seven deeper than 0.1 eV were 0.4 off and the worst 1.4; formation energies were 0.5 eV off for Schottky and Frenkel pairs, nearly all in halides, and a like calculation of neutral oxygen vacancies was 0.8 eV off."}}, "run_times": {"this_property": ["Our DFT code, r²SCAN single point, 2 runs (12 atoms): 15 s (36 k-points) and 30 s (135 k-points) on 4 vCPUs (AMD EPYC).", "Our DFT code, r²SCAN single point with band energies (12 atoms, 36 k-points, bands at 79 k-points): 15 s on 16 vCPUs (AMD EPYC).", "Our DFT code, r²SCAN single point with band energies, 2 runs (12 atoms, 36 k-points): 17 s (bands at 8 k-points) and 21 s (bands at 20 k-points) on 4 vCPUs (AMD EPYC).", "Our DFT code, HSE06 single point with band energies (12 atoms, 36 k-points, bands at 1 k-point): 4.2 min on 16 vCPUs (Intel Xeon).", "Our DFT code, r²SCAN single point with band energies (12 atoms, 4×4×4 k-mesh, bands at 4 k-points): 16 s on 4 vCPUs (Intel Xeon 6975P-C).", "Our DFT code, r²SCAN DFPT Γ-point phonons, permittivity and Born charges with their ground state (12 atoms, 60 k-points, further k-points of its own for the field's response): 6.7 min on 4 vCPUs (Intel Xeon Platinum 8488C).", "pydefect, finite-size charge corrections, 15 runs: 1 to 3 s each on 4 vCPUs, summing to 30 s.", "Its runs, timed or not, include those on the perfect crystal, and any on an element, but not those behind its hull of competing phases."]}}